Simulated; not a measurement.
{"formula": "K3TaPoSe3", "space_group": "R3m", "property": "refractive index and optical absorption", "method": {"name": "r²SCAN with spin–orbit coupling, by independent particles, with the shift that would give HSE06's gap without the coupling, and without excitons, local fields or phonons", "program": "dft", "known_error": "In our tests it missed 15 measured gaps of compounds of Tl, Pb or Bi by 0.4 eV on average, mostly too low, and eight refractive indices were 4% too high."}, "notes": ["Each transition is smeared by 0.1 eV, which limits how well an onset is placed.", "The remaining notes are on the crystal's structure and ground state.", "Nearly all the compounds of Po from which the hull is built are copies of like elements' compounds, so a missing competing phase is likelier than usual.", "Without spin–orbit coupling, the gap in r²SCAN+rVV10 of a compound of Pb, Bi or Po can be far wider than the real one, as it is in PbTe and Bi₂Te₃.", "With spin–orbit coupling a gap in r²SCAN+rVV10 is usually too narrow, so it needn't be nearer the real one than the gap without."], "values": {"refractive_index_at_long_wavelengths": 2.24, "electronic_permittivity": 5.04, "refractive_index_at_589_nm": 2.55, "refractive_index_at_589_nm_by_polarisation": {"across c": 2.49, "along c": 2.67}, "birefringence_at_long_wavelengths": 0.058, "birefringence_at_589_nm": 0.183, "abbe_number": null, "onset_of_direct_absorption_at_1_per_μm_eV": 2.22, "onset_above_band_gap_eV": 0.02, "onset_of_direct_absorption_at_10_per_μm_eV": 2.71, "direct_absorption_at_589_nm_per_μm": 0, "efficiency_of_an_ideal_solar_cell_0.5_μm_thick_by_direct_absorption_percent": 17.6}, "structure": {"cell": {"a": 11.016, "c": 7.744}, "sites": [["K", "9b", 0.1506, 0.8494, 0], ["Ta", "3a", 0, 0, 0.6294], ["Po", "3a", 0, 0, 0.2729], ["Se", "9b", 0.2156, 0.7844, 0.4011]], "relaxed_in": "r²SCAN+rVV10", "starting_structure": "a guess, made by putting other elements into another crystal's structure, with its cell estimated from like compounds, by learned potentials and a fit to DFT's volumes"}, "ground_state": {"method": "r²SCAN+rVV10", "program": "dft", "energy_above_hull_meV_per_atom": 26, "magnetic_order": "none"}, "notes_on_the_results": {"notes": ["Every transition is moved up by 0.46 eV, which without the coupling would make the least direct gap 2.63 eV, as in HSE06. The coupling narrows r²SCAN's least direct gap by 0.43 eV, to 1.74 eV, which the shift makes 2.20 eV. It narrows r²SCAN's band gap by 0.43 eV, and the same change turns the 2.63 eV in HSE06 into 2.20 eV.", "The polarisations' onsets lie close together: their spread, from where one reaches 1 per μm to where all do, is 0.03 eV.", "Up to 9 eV, the mean ε₂, smoothed by 0.1 eV, has peaks of 5.2 at 4.5 eV, 4.4 at 6.1 eV and 5.2 at 7.2 eV.", "The mean index rises by 0.2989 from 656 to 486 nm, for an Abbe number of 5.2, which doesn't count, since the crystal absorbs at or near those wavelengths.", "Sunlight (AM1.5G) offers 10.6 mA/cm² above the band gap of 2.20 eV, of which a film 500 nm thick on a mirror, with no reflection at its front, absorbs 10.1. With only the radiative loss of a perfect absorber with that gap, a film's efficiency would be 17.6%.", "Without the coupling, by the same functional and shift, absorption would reach 1 per μm at 2.63 eV, which is at its band gap of 2.63 eV; the index at 589 nm would be 2.46; a film's efficiency would be 10.0%."]}, "run_times": {"this_property": ["r²SCAN single point, 2 runs (8 atoms): 12 s (28 k-points) and 26 s (175 k-points) on 4 vCPUs (Intel Xeon).", "r²SCAN single point with band energies, 2 runs (8 atoms, 28 k-points): 16 s (bands at 3 k-points) and 36 s (bands at 33 k-points) on 4 vCPUs (Intel Xeon).", "HSE06 single point with band energies (8 atoms, 28 k-points, bands at 2 k-points): 46 s on 16 vCPUs (Intel Xeon).", "r²SCAN+SOC single point with band energies (8 atoms, 28 k-points, with a search for the band edges over many further k-points): 2.5 min on 16 vCPUs (Intel Xeon).", "r²SCAN+SOC single point with independent-particle optics (8 atoms, 4×4×4 k-mesh, 16×16×16 k-mesh for the optics, 104 empty bands): 35 min on 32 vCPUs (Intel Xeon).", "r²SCAN single point with independent-particle optics (8 atoms, 4×4×4 k-mesh, 16×16×16 k-mesh for the optics, 52 empty bands): 5.5 min on 16 vCPUs (Intel Xeon).", "r²SCAN single point with independent-particle optics (8 atoms, 4×4×4 k-mesh, 52 empty bands, k·p interpolation between the k-points): 4.9 min on 4 vCPUs (Intel Xeon).", "Together these used 21 vCPU-hours."]}}